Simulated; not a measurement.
{"series": "The residual resistivity of amorphous Ta–Al–C with Ta:Al about 2:3", "what_changes": "the share of C", "about": "These values are gathered from the members' own records, and the series may have further members that aren't given here. A pair of members is compared in the methods that have both. The methods disagree on it if two put it in opposite orders, each by more than any stated margin, and it's otherwise too close to tell if one is within that margin. Signs are counted likewise. A percentage is null where the mean size is within the margin. Agreement between methods doesn't show that they're right.", "quantities": [{"quantity": "the residual resistivity, in µΩ·cm", "methods_and_checks": ["The Kubo–Greenwood formula on plane-wave DFT in VASP, with our own extrapolation from an added scattering rate η to none, in three glasses of about 140 atoms that a learned potential quenched, with their atoms at rest after relaxations by a learned potential and then PBEsol. The cells' scatter leaves a value unsure by several per cent or more, in all the methods alike, so close members' order is unsure. We haven't tested the size of the glass's cell, or the speed of its quench. This method missed its lab check on glasses. r²SCAN (or PBEsol, for one with moments) was off by a factor of 1.5 on average, where our limit for passing is 1.35, against the measured resistivities of 14 amorphous alloys of transition metals with Si, Al or N. It was too low for 12 of them, and sevenfold too low for the richest in Si. It also put two of Ti with Si in the wrong order, among three pairs that differ only in composition. All were of two elements, only one had N, and none had Cu, Ru, Rh, Ir, B, C, O or two transition metals."], "members": [{"member": "10.0 at.% C", "r²SCAN": 194.0, "PBEsol": 184.0, "LDA": 183.0}, {"member": "25.0 at.% C", "note": "Up to 2 of a cell's light atoms ended within 1.6 Å of another, and so are bonded to each other.", "r²SCAN": 187.0, "PBEsol": 179.0, "LDA": 178.0}], "agreement": {"margin": 10.0, "all methods": {"on_each_member's_sign": {"agree": 2, "disagree": 0}, "on_each_pair's_order": {"agree": 0, "disagree": 0, "too_close_to_tell": 1}}, "PBEsol against r²SCAN": {"on_each_member's_sign": {"agree": 2, "disagree": 0}, "on_each_pair's_order": {"agree": 0, "disagree": 0, "too_close_to_tell": 1}, "mean_difference": -9.0, "mean_absolute_difference_as_percent_of_the_mean_size": 4.7, "mean_absolute_difference_in_changes_between_members_as_percent_of_their_mean_size": null}, "LDA against r²SCAN": {"on_each_member's_sign": {"agree": 2, "disagree": 0}, "on_each_pair's_order": {"agree": 0, "disagree": 0, "too_close_to_tell": 1}, "mean_difference": -10.0, "mean_absolute_difference_as_percent_of_the_mean_size": 5.2, "mean_absolute_difference_in_changes_between_members_as_percent_of_their_mean_size": null}}}]}